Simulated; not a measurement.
{"series": "F going under ε-TaN(10-11)", "what_changes": "the coverage", "about": "These values are gathered from the members' own records, and the series may have further members that aren't given here. A pair of members is compared in the methods that have both. The methods disagree on it if two put it in opposite orders, each by more than any stated margin, and it's otherwise too close to tell if one is within that margin. Signs are counted likewise. A percentage is null where the mean size is within the margin. Agreement between methods doesn't show that they're right.", "quantities": [{"quantity": "the shallow state's energy over that on the face, in eV", "methods_and_checks": ["Plane-wave PAW DFT in VASP 6.6.1, with its usual datasets at 450 eV. rev-vdW-DF2 made the structures, from the proposals of the learned potential PET-MAD. RPBE, BEEF-vdW and r²SCAN+rVV10 are single points on those, with all lengths scaled to each one's own lattice. The face is an ideal one, in a small cell with no other defect, and energies are electronic unless they say otherwise. The shallow zone is the first 2 to 3 Å under the face, and the deep one the next as many. The values are for one atom going under, while any others stay on the face. Our check against measurements, mostly quoted ones, had only lone atoms in pure metals, with no halogen and only two on a lattice site. It added the interstitials' zero-point energies. For the deepest H's energy against the enthalpy of solution in the bulk, in 14 cases (H), rev-vdW-DF2 was off by a mean 0.11 eV (24% of their mean size), and by 21% in the changes between them, which met our mark. The first figure is 42% in RPBE, 52% in BEEF-vdW and 23% in r²SCAN+rVV10. For the face's state against the deepest, beside the enthalpy of segregation, in 15 cases (C, S, Si and H), rev-vdW-DF2 was off by a mean 0.29 eV (23% of their mean size), and by 56% in the changes between them, which missed our mark. The first figure is 25% in RPBE, 25% in BEEF-vdW and 30% in r²SCAN+rVV10. Those on a lattice site were off by 0.70 eV (50%) and 0.75 eV (79%), against measurements that we had marked beforehand as weak. For the barriers against measured ones, most of which are of diffusion in the bulk and were set beside the inner hop's, in 15 cases (C, H, N and O), rev-vdW-DF2 was off by a mean 0.24 eV (18% of their mean size), and by 34% in the changes between them, which missed our mark. The first figure is 17% in RPBE, 19% in BEEF-vdW and 19% in r²SCAN+rVV10."], "members": [{"member": "1.2 on each nm²", "note": "The shallow state isn't the lowest that was found. A structure with one of the film's atoms moved by over 1.5 Å lies 0.38 eV lower, in rev-vdW-DF2 on the structures' mesh, and such structures weren't sought for themselves. The top before the shallow state is mainly a motion of other atoms than the one that goes in, so its prefactors are rough.", "rev-vdW-DF2": 4.08, "RPBE": 4.52, "BEEF-vdW": 4.32, "r²SCAN+rVV10": 4.04}, {"member": "4.8 on each nm²", "note": "The shallow state isn't the lowest that was found. A structure with one of the film's atoms moved by over 1.5 Å lies 0.40 eV lower, in rev-vdW-DF2 on the structures' mesh, and such structures weren't sought for themselves.", "rev-vdW-DF2": 3.79, "RPBE": 4.05, "BEEF-vdW": 3.91, "r²SCAN+rVV10": 3.74}, {"member": "9.5 on each nm²", "note": "The shallow state has a close rival in its zone, which is 0.05 eV lower in rev-vdW-DF2 on the structures' mesh. The shallow state isn't the lowest that was found. A structure with a further guest on another site lies 0.66 eV lower, in rev-vdW-DF2 on the structures' mesh, and such structures weren't sought for themselves.", "rev-vdW-DF2": 2.83, "RPBE": 2.85, "BEEF-vdW": 2.89, "r²SCAN+rVV10": 3.0}], "agreement": {"margin": 0.05, "all methods": {"on_each_member's_sign": {"agree": 3, "disagree": 0}, "on_each_pair's_order": {"agree": 3, "disagree": 0}}, "RPBE against rev-vdW-DF2": {"on_each_member's_sign": {"agree": 3, "disagree": 0}, "on_each_pair's_order": {"agree": 3, "disagree": 0}, "mean_difference": 0.24, "mean_absolute_difference_as_percent_of_the_mean_size": 6.7, "mean_absolute_difference_in_changes_between_members_as_percent_of_their_mean_size": 33.6}, "BEEF-vdW against rev-vdW-DF2": {"on_each_member's_sign": {"agree": 3, "disagree": 0}, "on_each_pair's_order": {"agree": 3, "disagree": 0}, "mean_difference": 0.14, "mean_absolute_difference_as_percent_of_the_mean_size": 3.9, "mean_absolute_difference_in_changes_between_members_as_percent_of_their_mean_size": 14.4}, "r²SCAN+rVV10 against rev-vdW-DF2": {"on_each_member's_sign": {"agree": 3, "disagree": 0}, "on_each_pair's_order": {"agree": 3, "disagree": 0}, "mean_difference": 0.0267, "mean_absolute_difference_as_percent_of_the_mean_size": 2.4, "mean_absolute_difference_in_changes_between_members_as_percent_of_their_mean_size": 17.6}}}, {"quantity": "the deep state's energy over that on the face, in eV", "methods_and_checks": ["Plane-wave PAW DFT in VASP 6.6.1, with its usual datasets at 450 eV. rev-vdW-DF2 made the structures, from the proposals of the learned potential PET-MAD. RPBE, BEEF-vdW and r²SCAN+rVV10 are single points on those, with all lengths scaled to each one's own lattice. The face is an ideal one, in a small cell with no other defect, and energies are electronic unless they say otherwise. The shallow zone is the first 2 to 3 Å under the face, and the deep one the next as many. The values are for one atom going under, while any others stay on the face. Our check against measurements, mostly quoted ones, had only lone atoms in pure metals, with no halogen and only two on a lattice site. It added the interstitials' zero-point energies. For the deepest H's energy against the enthalpy of solution in the bulk, in 14 cases (H), rev-vdW-DF2 was off by a mean 0.11 eV (24% of their mean size), and by 21% in the changes between them, which met our mark. The first figure is 42% in RPBE, 52% in BEEF-vdW and 23% in r²SCAN+rVV10. For the face's state against the deepest, beside the enthalpy of segregation, in 15 cases (C, S, Si and H), rev-vdW-DF2 was off by a mean 0.29 eV (23% of their mean size), and by 56% in the changes between them, which missed our mark. The first figure is 25% in RPBE, 25% in BEEF-vdW and 30% in r²SCAN+rVV10. Those on a lattice site were off by 0.70 eV (50%) and 0.75 eV (79%), against measurements that we had marked beforehand as weak. For the barriers against measured ones, most of which are of diffusion in the bulk and were set beside the inner hop's, in 15 cases (C, H, N and O), rev-vdW-DF2 was off by a mean 0.24 eV (18% of their mean size), and by 34% in the changes between them, which missed our mark. The first figure is 17% in RPBE, 19% in BEEF-vdW and 19% in r²SCAN+rVV10."], "members": [{"member": "1.2 on each nm²", "note": "The shallow state isn't the lowest that was found. A structure with one of the film's atoms moved by over 1.5 Å lies 0.38 eV lower, in rev-vdW-DF2 on the structures' mesh, and such structures weren't sought for themselves. The top before the shallow state is mainly a motion of other atoms than the one that goes in, so its prefactors are rough.", "rev-vdW-DF2": 3.86, "RPBE": 4.29, "BEEF-vdW": 4.08, "r²SCAN+rVV10": 3.81}, {"member": "4.8 on each nm²", "note": "The shallow state isn't the lowest that was found. A structure with one of the film's atoms moved by over 1.5 Å lies 0.40 eV lower, in rev-vdW-DF2 on the structures' mesh, and such structures weren't sought for themselves.", "rev-vdW-DF2": 3.29, "RPBE": 3.52, "BEEF-vdW": 3.38, "r²SCAN+rVV10": 3.24}, {"member": "9.5 on each nm²", "note": "The shallow state has a close rival in its zone, which is 0.05 eV lower in rev-vdW-DF2 on the structures' mesh. The shallow state isn't the lowest that was found. A structure with a further guest on another site lies 0.66 eV lower, in rev-vdW-DF2 on the structures' mesh, and such structures weren't sought for themselves.", "rev-vdW-DF2": 2.62, "RPBE": 2.74, "BEEF-vdW": 2.69, "r²SCAN+rVV10": 2.64}], "agreement": {"margin": 0.05, "all methods": {"on_each_member's_sign": {"agree": 3, "disagree": 0}, "on_each_pair's_order": {"agree": 3, "disagree": 0}}, "RPBE against rev-vdW-DF2": {"on_each_member's_sign": {"agree": 3, "disagree": 0}, "on_each_pair's_order": {"agree": 3, "disagree": 0}, "mean_difference": 0.26, "mean_absolute_difference_as_percent_of_the_mean_size": 8.0, "mean_absolute_difference_in_changes_between_members_as_percent_of_their_mean_size": 25.0}, "BEEF-vdW against rev-vdW-DF2": {"on_each_member's_sign": {"agree": 3, "disagree": 0}, "on_each_pair's_order": {"agree": 3, "disagree": 0}, "mean_difference": 0.127, "mean_absolute_difference_as_percent_of_the_mean_size": 3.9, "mean_absolute_difference_in_changes_between_members_as_percent_of_their_mean_size": 12.1}, "r²SCAN+rVV10 against rev-vdW-DF2": {"on_each_member's_sign": {"agree": 3, "disagree": 0}, "on_each_pair's_order": {"agree": 3, "disagree": 0}, "mean_difference": -0.0267, "mean_absolute_difference_as_percent_of_the_mean_size": 1.2, "mean_absolute_difference_in_changes_between_members_as_percent_of_their_mean_size": 5.6}}}, {"quantity": "the barrier from the face to the shallow state, in eV", "methods_and_checks": ["Plane-wave PAW DFT in VASP 6.6.1, with its usual datasets at 450 eV. rev-vdW-DF2 made the structures, from the proposals of the learned potential PET-MAD. RPBE, BEEF-vdW and r²SCAN+rVV10 are single points on those, with all lengths scaled to each one's own lattice. The face is an ideal one, in a small cell with no other defect, and energies are electronic unless they say otherwise. The shallow zone is the first 2 to 3 Å under the face, and the deep one the next as many. The values are for one atom going under, while any others stay on the face. Our check against measurements, mostly quoted ones, had only lone atoms in pure metals, with no halogen and only two on a lattice site. It added the interstitials' zero-point energies. For the deepest H's energy against the enthalpy of solution in the bulk, in 14 cases (H), rev-vdW-DF2 was off by a mean 0.11 eV (24% of their mean size), and by 21% in the changes between them, which met our mark. The first figure is 42% in RPBE, 52% in BEEF-vdW and 23% in r²SCAN+rVV10. For the face's state against the deepest, beside the enthalpy of segregation, in 15 cases (C, S, Si and H), rev-vdW-DF2 was off by a mean 0.29 eV (23% of their mean size), and by 56% in the changes between them, which missed our mark. The first figure is 25% in RPBE, 25% in BEEF-vdW and 30% in r²SCAN+rVV10. Those on a lattice site were off by 0.70 eV (50%) and 0.75 eV (79%), against measurements that we had marked beforehand as weak. For the barriers against measured ones, most of which are of diffusion in the bulk and were set beside the inner hop's, in 15 cases (C, H, N and O), rev-vdW-DF2 was off by a mean 0.24 eV (18% of their mean size), and by 34% in the changes between them, which missed our mark. The first figure is 17% in RPBE, 19% in BEEF-vdW and 19% in r²SCAN+rVV10."], "members": [{"member": "1.2 on each nm²", "note": "The shallow state isn't the lowest that was found. A structure with one of the film's atoms moved by over 1.5 Å lies 0.38 eV lower, in rev-vdW-DF2 on the structures' mesh, and such structures weren't sought for themselves. The top before the shallow state is mainly a motion of other atoms than the one that goes in, so its prefactors are rough.", "rev-vdW-DF2": 4.9, "RPBE": 5.12, "BEEF-vdW": 4.98, "r²SCAN+rVV10": 4.94}, {"member": "4.8 on each nm²", "note": "The shallow state isn't the lowest that was found. A structure with one of the film's atoms moved by over 1.5 Å lies 0.40 eV lower, in rev-vdW-DF2 on the structures' mesh, and such structures weren't sought for themselves.", "rev-vdW-DF2": 4.56, "RPBE": 4.27, "BEEF-vdW": 4.3, "r²SCAN+rVV10": 4.7}], "agreement": {"margin": 0.05, "all methods": {"on_each_member's_sign": {"agree": 2, "disagree": 0}, "on_each_pair's_order": {"agree": 1, "disagree": 0}}, "RPBE against rev-vdW-DF2": {"on_each_member's_sign": {"agree": 2, "disagree": 0}, "on_each_pair's_order": {"agree": 1, "disagree": 0}, "mean_difference": -0.035, "mean_absolute_difference_as_percent_of_the_mean_size": 5.4, "mean_absolute_difference_in_changes_between_members_as_percent_of_their_mean_size": 150.0}, "BEEF-vdW against rev-vdW-DF2": {"on_each_member's_sign": {"agree": 2, "disagree": 0}, "on_each_pair's_order": {"agree": 1, "disagree": 0}, "mean_difference": -0.09, "mean_absolute_difference_as_percent_of_the_mean_size": 3.6, "mean_absolute_difference_in_changes_between_members_as_percent_of_their_mean_size": 100.0}, "r²SCAN+rVV10 against rev-vdW-DF2": {"on_each_member's_sign": {"agree": 2, "disagree": 0}, "on_each_pair's_order": {"agree": 1, "disagree": 0}, "mean_difference": 0.09, "mean_absolute_difference_as_percent_of_the_mean_size": 1.9, "mean_absolute_difference_in_changes_between_members_as_percent_of_their_mean_size": 29.4}}}]}